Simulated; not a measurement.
{"material": "amorphous Sb₄₃Ge₂₅Te₃₂", "family": "infrared chalcogenide glasses", "design": {"base": "Sb", "second": "Ge", "second_percent": 25, "third": "Te", "third_percent": 32, "fourth": null, "fourth_percent": 0}, "nominal_atomic_percent": {"Ge": 25.0, "Sb": 43.0, "Te": 32.0}, "method": "One cell of this glass, which learned potentials quenched from the melt and DFT then relaxed. One cell's values scatter about the glass's. The melts were cooled under a load, which was chosen to bring six trial glasses near their measured densities. So fast a quench leaves more disorder than a real glass has, and the composition may really crystallise or unmix. VASP then calculated the cells in r²SCAN+rVV10 at one k-point, without spin. A cell counts as relaxed if no force is over 0.15 eV/Å. A learned potential proposes how the ions follow a strain or a field, and directions in which it slides are pinned. That can leave one cell's modulus a fifth too high. The moduli are Voigt's averages, an upper bound. Neighbours are counted within 0.4 Å of the sum of their covalent radii but not across four-membered rings, and their means are over the atoms. The mean bond length averages each kind of bond's median. The formation energy is from the elements' crystals and molecules, whose runs had their own cutoff and k-meshes, with no correction. The electrons' responses are plain r²SCAN's. The spectrum is of independent electrons on a finer mesh, with the empty bands raised by HSE06's shift. Tauc's line is fitted where α is 100,000 to 400,000 per cm. The index is at 1550 nm, from that spectrum alone. The index leaves out the defects' absorption, below the Tauc gap or under 0.25 eV in r²SCAN. A nearly gapless cell's index can be a fifth from the others'.", "check_against_measurements": {"summary": "Against measurements on chalcogenide films and glasses, this method's mean error, and its root-mean-square error in a change, were: density 3% low and 4% (32 cases, and 1 with no value); Young's modulus 14% low and 20% (32 cases); index 7% high and 11% (18 cases); dielectric constant κ 4% high and 24% (8 cases, and 2 with no value); Tauc gap 22% low and 29% (27 cases). Over amorphous materials of all sorts, they were 1% high and 2% for 50 bond lengths, and 1% high and 13% for 53 coordination numbers. Between like materials the Tauc gap did no better than predicting no change. There were too few cases to judge dielectric constant κ. No formation energy or thermal conductivity was compared.", "properties": {"density": {"bar": "met", "least_change_taken_as_resolved": "10%"}, "Young's modulus": {"bar": "missed, with an error in a change of 20%, against a bar of 13% and 44% for predicting no change", "least_change_taken_as_resolved": "22%"}, "refractive index": {"bar": "missed, with an error in a change of 11%, against a bar of 3.5% and 22% for predicting no change", "least_change_taken_as_resolved": "13%"}, "mean bond length": {"bar": "missed, with an error in a change of 2.7% among films, against a bar of 2% and 22% for predicting no change", "least_change_taken_as_resolved": "4%"}, "mean coordination number": {"bar": "missed, with an error in a change of 13% (15% among films), against a bar of 10% and 69% for predicting no change", "least_change_taken_as_resolved": "17%"}}, "failed": {"Tauc gap, between like materials": "an error in a change of 29%, against a bar of 9% and 24% for predicting no change"}}, "atoms_in_the_cell": {"Ge": 25, "Sb": 44, "Te": 32}, "density_g_per_cm3": 5.844, "youngs_modulus_gpa": 30.586, "mean_coordination": 3.01, "mean_bond_length_angstrom": 2.797, "formation_energy_ev_per_atom": 0.097, "bulk_modulus_gpa": 21.091, "shear_modulus_gpa": 12.154, "failures": [], "structure_from_the_learned_potential": {"cubic_cell_side_angstrom": 14.656, "positions_angstrom": {"Ge": [[1.214, 12.312, 12.594], [6.593, 1.213, 8.193], [9.834, 2.648, 5.468], [7.106, 9.494, 1.607], [11.547, 1.653, 1.506], [11.48, 7.028, 0.095], [6.759, 10.369, 7.323], [10.195, 5.324, 9.002], [7.226, 12.787, 3.384], [5.791, 0.215, 14.592], [12.874, 3.237, 7.302], [0.096, 14.581, 5.918], [7.47, 5.876, 14.209], [14.169, 1.048, 3.716], [7.962, 12.461, 7.861], [4.285, 11.608, 14.255], [6.128, 7.729, 9.84], [13.867, 0.217, 13.751], [14.485, 4.063, 1.43], [6.235, 5.699, 1.917], [6.49, 2.081, 3.049], [9.536, 0.198, 1.213], [9.476, 8.613, 11.046], [1.501, 14.064, 10.898], [7.825, 8.333, 14.225]], "Sb": [[3.602, 1.57, 13.845], [0.87, 10.7, 3.484], [10.356, 12.707, 6.62], [10.242, 4.348, 12.498], [10.36, 1.395, 9.512], [7.675, 14.166, 9.939], [1.185, 9.284, 0.218], [2.63, 5.948, 7.246], [2.055, 4.011, 4.804], [4.0, 1.88, 8.127], [4.553, 2.629, 5.333], [0.463, 5.59, 9.188], [12.69, 7.639, 2.479], [6.388, 4.818, 5.956], [11.342, 11.796, 4.012], [13.435, 10.21, 1.531], [0.602, 9.603, 7.944], [13.788, 11.763, 5.534], [1.767, 7.983, 10.178], [5.232, 12.849, 10.785], [8.051, 5.777, 11.264], [11.939, 10.974, 8.243], [1.831, 3.703, 10.924], [0.01, 8.433, 12.414], [3.822, 0.659, 11.116], [4.441, 9.848, 1.607], [6.61, 12.641, 13.325], [3.681, 13.646, 7.497], [12.154, 13.913, 10.385], [6.874, 3.161, 10.883], [12.162, 3.608, 9.853], [5.876, 10.721, 4.811], [9.815, 4.987, 0.599], [10.639, 9.03, 4.131], [3.069, 8.8, 6.491], [3.759, 5.647, 11.678], [12.857, 6.118, 12.506], [11.214, 8.457, 6.947], [1.91, 6.77, 1.371], [7.496, 8.463, 4.049], [5.372, 3.809, 13.269], [8.227, 3.194, 7.618], [9.059, 1.702, 12.078], [0.782, 2.562, 6.959]], "Te": [[2.557, 14.005, 4.951], [12.953, 2.753, 14.2], [4.47, 3.797, 1.795], [8.036, 8.142, 7.885], [1.081, 12.857, 8.692], [8.557, 11.629, 1.412], [10.3, 9.182, 13.726], [1.282, 7.893, 4.0], [11.196, 5.056, 6.279], [4.223, 7.603, 14.524], [9.847, 11.17, 10.227], [11.422, 13.887, 13.124], [3.15, 10.635, 12.063], [5.077, 14.057, 2.347], [14.266, 1.198, 10.868], [1.527, 2.114, 2.393], [2.163, 13.127, 0.252], [11.787, 7.443, 10.082], [6.606, 9.524, 12.267], [8.903, 0.249, 3.836], [8.06, 4.478, 3.597], [1.265, 4.966, 13.459], [7.664, 2.03, 0.494], [12.536, 3.191, 3.458], [6.49, 14.064, 6.235], [4.908, 5.355, 8.801], [4.932, 7.101, 3.806], [13.602, 11.045, 12.17], [13.883, 7.543, 6.558], [13.074, 14.132, 1.858], [4.585, 9.933, 8.756], [11.758, 0.969, 6.575]]}}, "structure_relaxed_by_dft": {"cubic_cell_side_angstrom": 14.734, "positions_angstrom": {"Ge": [[1.253, 12.413, 12.633], [6.516, 1.087, 8.06], [9.712, 2.867, 5.721], [7.112, 9.542, 1.63], [11.641, 1.8, 1.467], [11.521, 7.06, 0.025], [6.893, 10.314, 7.631], [10.208, 5.329, 9.209], [7.3, 12.913, 3.383], [5.83, 0.137, 14.651], [12.897, 3.343, 7.342], [0.06, 0.053, 6.165], [7.487, 5.845, 14.366], [14.245, 1.145, 3.826], [8.473, 12.109, 8.416], [4.334, 11.627, 14.375], [5.967, 7.476, 10.163], [13.958, 0.248, 13.942], [14.549, 4.173, 1.558], [6.327, 5.771, 2.082], [6.634, 2.141, 2.992], [9.71, 0.161, 1.143], [9.302, 8.766, 10.98], [1.578, 14.187, 10.931], [7.858, 8.309, 14.321]], "Sb": [[3.624, 1.483, 13.896], [0.833, 10.854, 3.399], [10.276, 12.78, 6.466], [10.362, 4.129, 12.661], [10.468, 1.272, 9.494], [7.605, 14.235, 9.9], [1.173, 9.324, 0.158], [2.492, 6.059, 7.159], [2.095, 4.143, 4.729], [3.863, 1.626, 8.01], [4.5, 2.545, 5.29], [0.465, 5.616, 9.239], [12.854, 7.706, 2.398], [6.276, 4.759, 6.115], [11.159, 11.81, 3.792], [13.498, 10.292, 1.418], [0.629, 9.578, 8.041], [13.665, 12.159, 5.188], [1.721, 8.006, 10.285], [5.2, 12.866, 10.832], [8.199, 5.758, 11.57], [12.47, 11.362, 7.759], [2.137, 3.842, 10.823], [14.62, 8.461, 12.476], [3.918, 0.675, 11.172], [4.456, 9.934, 1.76], [6.646, 12.675, 13.322], [3.768, 13.481, 7.303], [12.412, 14.029, 10.524], [6.888, 3.306, 10.87], [12.175, 3.546, 9.949], [6.131, 10.821, 5.022], [9.889, 5.007, 0.633], [10.763, 9.002, 4.074], [3.103, 8.927, 6.532], [3.793, 5.822, 12.089], [12.768, 6.076, 12.453], [11.396, 8.82, 6.918], [1.874, 6.79, 1.361], [7.588, 8.484, 4.104], [5.402, 3.781, 13.458], [8.084, 3.212, 7.892], [8.938, 1.518, 11.964], [0.824, 2.812, 6.944]], "Te": [[2.361, 14.013, 4.902], [13.153, 2.868, 14.252], [4.56, 3.862, 1.706], [8.035, 8.005, 8.326], [1.202, 12.92, 8.726], [8.521, 11.724, 1.352], [10.296, 9.208, 13.829], [1.304, 8.073, 3.96], [11.045, 5.206, 6.48], [4.297, 7.694, 0.076], [10.155, 11.274, 10.302], [11.465, 14.14, 13.222], [3.163, 10.662, 12.173], [5.103, 14.079, 2.352], [14.451, 1.293, 11.0], [1.506, 2.175, 2.384], [2.204, 13.149, 0.272], [11.728, 7.463, 10.147], [6.639, 9.421, 12.241], [8.982, 0.26, 3.744], [8.193, 4.427, 3.619], [1.358, 5.055, 13.403], [7.747, 1.924, 0.434], [12.619, 3.334, 3.466], [6.615, 14.079, 6.136], [4.689, 5.17, 8.605], [4.982, 7.154, 4.015], [13.699, 11.129, 12.155], [13.934, 7.607, 6.532], [13.105, 14.301, 1.93], [4.601, 9.687, 8.945], [11.715, 1.095, 6.48]]}}, "run_times": ["melt and quench on a learned NEP in LAMMPS, and an anneal on PET-MAD-S 1.6, 6 runs (97 to 101 atoms): 701 to 969 s each on 4 vCPUs (AMD EPYC, Intel Xeon).", "r²SCAN+rVV10 relaxation in VASP, 6 runs (97 to 101 atoms): 602 to 1,014 s each on 16 vCPUs (AMD EPYC, Intel Xeon).", "r²SCAN response to a field in VASP, with no result, 2 runs: 88 to 14,762 s each on 16 vCPUs (AMD EPYC).", "r²SCAN+rVV10 elastic constants in VASP, 6 runs (97 to 101 atoms): 715 to 2,051 s each on 16 vCPUs (AMD EPYC).", "HSE06 levels in VASP, 4 runs (97 to 101 atoms): 155 to 198 s each on 16 vCPUs (AMD EPYC, Intel Xeon).", "r²SCAN optical spectrum in VASP, 4 runs (97 to 101 atoms): 402 to 899 s each on 16 vCPUs (AMD EPYC, Intel Xeon).", "r²SCAN response to a field in VASP, 2 runs (99 atoms): 4,125 to 10,019 s each on 16 vCPUs (AMD EPYC).", "r²SCAN+rVV10 force constants in VASP, 2 runs (99 atoms): 663 to 665 s each on 16 vCPUs (AMD EPYC)."]}